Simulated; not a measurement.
{"formula": "BaMg2IrZn", "space_group": "P4/mmm", "property": "orbital make-up of the electronic states", "method": {"name": "r²SCAN, with Löwdin's projections of the states", "program": "our DFT code", "known_error": "In our tests on 61 crystals, our DFT code and VASP agreed within 0.05 eV on a centre and 1 point on a share nine times in ten, but another choice of orbitals often changes a share by 10 to 60% of itself, and typically moves a centre by 0.1 eV, or by 0.3 for an early metal's d and 0.7 for a metal's p."}, "notes": ["Our DFT code projects the states on free atoms' orbitals, made orthogonal by Löwdin's method, and our own script averages over energy, so counts and shares are approximate.", "A shell's centre is the mean energy of the middle 80% of its filled states, over all its element's atoms, and its marks are the means around their 10% and 90% points. Its count includes its share of the bonds, so a formally empty shell has one too.", "In our tests against measurement (in arXiv:1505.05245 and arXiv:2007.11150), r²SCAN put the d states of Zn and Cd 1.6 to 3.2 eV too high.", "Energies are from the Fermi level, and states are counted down to −12 eV, or −17 for Ba 5p and Zn 3d. A shell may have gaps between its marks, so its centre is a mean and needn't be a level. Weight in a distant band can pull a mark far out, and the centre too.", "Densities of states are of both spins, and are converged to about 5%, except beside narrow peaks and in dips. Those at the Fermi level are averaged over about 0.1 eV, so beside a steep edge they take in its tail.", "The empty d shell of Ba is projected on for the shares, and not for the counts.", "The d shell of Ba is wide enough to take in part of the neighbours' states, so its weight at the Fermi level can be too high.", "These states are calculated without spin–orbit coupling, which would split Ba 5p and Ir 5d."], "caution": "Some of these results are doubtful; see the notes after them.", "values": {"filled_shells": {"Ba 5p": {"electrons_per_atom": 6.0, "centre_eV": -14.31, "lower_mark_eV": -14.4, "upper_mark_eV": -14.2}, "Ir 5d": {"electrons_per_atom": 8.8, "centre_eV": -2.24, "lower_mark_eV": -3.1, "upper_mark_eV": -1.5}, "Zn 3d": {"electrons_per_atom": 10.0, "centre_eV": -6.73, "lower_mark_eV": -6.9, "upper_mark_eV": -6.6}}, "states_at_the_fermi_level_per_eV_per_atom": 0.52, "mean_states_per_eV_per_atom_in_ranges_from_the_fermi_level": {"−1.5 to 0 eV": 0.38, "−0.3 to 0 eV": 0.47, "0 to 0.3 eV": 0.44, "0 to 1.5 eV": 0.4}, "shares_at_the_fermi_level_percent": {"Ba 5d": 38, "Ir 5d": 8, "the rest": 53}, "states_at_the_fermi_level_per_eV_per_atom_of_its_element": {"Ba 5d": 1.0, "Ir 5d": 0.21, "Zn 3d": 0.011}}, "structure": {"cell": {"a": 5.049, "c": 4.993}, "sites": [["Ba", "1a", 0, 0, 0], ["Mg", "2e", 0, 0.5, 0.5], ["Ir", "1d", 0.5, 0.5, 0.5], ["Zn", "1c", 0.5, 0.5, 0]], "relaxed_in": "r²SCAN", "starting_structure": "a calculated one from the Alexandria database"}, "ground_state": {"method": "r²SCAN", "program": "our DFT code", "energy_above_hull_meV_per_atom": 43, "magnetic_order": "none"}, "notes_on_the_results": {"notes": ["Within 1.5 eV of the Fermi level the density of states, per eV and atom and averaged over about 0.1 eV, is highest (0.66) at +0.75 eV. It stays above half of that from −0.72 to +1.08 eV. Within 1.5 eV of the Fermi level it is lowest (0.17) at +1.40 eV.", "The rest of the states lies in shells that aren't named, such as most elements' outer s, or in no orbital, as between the atoms. At the Fermi level it is so large that the named shells are a poor description. Most metals' empty p shells aren't projected on, so their neighbours' counts and shares take in part of that weight."]}, "run_times": {"this_property": ["Our DFT code, r²SCAN single point with density of states, 2 runs (5 atoms, 7×7×7 k-mesh, 13×13×13 k-mesh for the density of states): 22 to 23 s each on 4 vCPUs (AMD EPYC).", "Of these, the runs added for the analysis of the shells (methods run: r²SCAN) used 92 vCPU-seconds.", "Of these, the runs added for the analysis of the Fermi level (methods run: r²SCAN) used 88 vCPU-seconds.", "A calculation may also rest on runs that weren't added for it."]}}